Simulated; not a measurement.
{"formula": "Sr2Pd2Zn", "space_group": "C2/c", "property": "relaxed structure and formation energy", "method": {"name": "r²SCAN", "program": "dft", "known_error": "On alloys and other crystals with few anions or none in our tests, it missed measured formation enthalpies by 0.05 eV per atom and volumes by 1.5% on average. Its competing phases and elements may have used any of our builds. Put on one zero, their energies agreed within 0.13 meV per atom in nine of ten, but about one magnetic run in fifty ended in another state."}, "notes": ["A learned potential took the relaxation's first steps, and DFT finished it. No distortion of lower symmetry was looked for, except any that an order of spins or orbitals brings, so the crystal may be unstable against one.", "The hull is built from a list of measured and predicted phases of these elements, in the same method. Most of those were relaxed by a learned potential and then loosely by DFT, which in a few left the potential's cell as it was.", "In our tests the cohesive energies of 22 transition metals missed by 0.4 eV per atom on average, and a compound carries its elements' errors in proportion.", "The states at the Fermi level are averaged over about 0.1 eV.", "The formation energy is relative to fcc Sr (ferromagnetic in r²SCAN, unlike the real metal; the moments lower that metal by about 8 meV per Sr atom), fcc Pd (ferromagnetic in r²SCAN, unlike the real metal; the moments lower that metal by about 10 meV per Pd atom) and hcp Zn."], "values": {"formation_energy_eV_per_atom": -0.607, "energy_above_hull_meV_per_atom": 0, "cohesive_energy_eV_per_atom": 3.26, "band_gap_eV": 0.0, "states_at_fermi_level_per_eV_per_atom": 0.45, "unenhanced_sommerfeld_coefficient_mJ_per_K2_per_mol_of_atoms": 1.06, "density_g_per_cm3": 6.28, "volume_Å3_per_atom": 24.0, "magnetic_order": "none", "dimensions_of_bonding": 3, "is_polar": false, "nearest_neighbours_Å": {"Pd–Zn": 2.61, "Sr–Pd": 3.14}, "neighbours": {"Sr": "6 Pd at 3.14 to 3.28 Å, 4 Zn at 3.41 to 3.63 Å and 5 Sr (3 at 3.76, 1 at 3.78 and 1 at 3.80 Å)", "Pd": "2 Zn at 2.61 and 2.63 Å, 2 Pd at 2.88 and 3.01 Å and 6 Sr at 3.14 to 3.28 Å", "Zn": "4 Pd (2 at 2.61 and 2 at 2.63 Å) and 8 Sr at 3.41 to 3.63 Å [icosahedron]"}, "lowest_mixture_of_other_formulas": [{"formula": "Sr3Pd3Zn", "space_group": "Cmcm", "share_of_atoms": 0.7, "formation_energy_eV_per_atom": -0.607, "structure_is_by_analogy": true}, {"formula": "SrPdZn", "space_group": "P6_3/mmc", "share_of_atoms": 0.3, "formation_energy_eV_per_atom": -0.573, "structure_is_from": "Alexandria"}], "energy_above_that_mixture_meV_per_atom": -10}, "structure": {"cell": {"a": 10.166, "b": 5.935, "c": 8.164, "beta": 103}, "sites": [["Sr", "8f", 0.1501, 0.135, 0.1492], ["Pd", "8f", 0.1274, 0.3688, 0.5055], ["Zn", "4e", 0, 0.6125, 0.25]], "relaxed_in": "r²SCAN", "before_relaxation": {"source": "a calculated one from the Alexandria database", "space_group": "C2/c", "cell": {"a": 10.254, "b": 5.948, "c": 8.283, "beta": 103.19}, "sites": [["Sr", "8f", 0.15, 0.1355, 0.1498], ["Pd", "8f", 0.1284, 0.3681, 0.5056], ["Zn", "4e", 0, 0.614, 0.25]]}}, "notes_on_the_results": {"notes": ["Another structure of this formula, one from OQMD in space group Immm, is level with the crystal, and has nearly the same volume.", "No lower state came from starting with parallel spins."]}, "run_times": {"relaxation_and_ground_state": ["The learned potential PET-MAD, first guess at the structure, which DFT may not use (10 atoms): 11 s on 4 vCPUs (Intel Xeon).", "r²SCAN single point, 2 runs (10 atoms): 8 s (144 k-points, light settings) and 22 s (48 k-points, spin-polarised) on 4 vCPUs.", "r²SCAN single point, 3 runs (10 atoms): from 9 s (144 k-points, spin-polarised, light settings) to 17 s (405 k-points) on 16 vCPUs, summing to 39 s.", "r²SCAN relaxation (10 atoms, 192 k-points, 4 steps): 17 s on 16 vCPUs (Intel Xeon).", "r²SCAN single point with band energies (10 atoms, 192 k-points, bands at 268 k-points): 46 s on 16 vCPUs (Intel Xeon).", "Together these used 30 vCPU-minutes."]}}